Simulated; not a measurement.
{"series": "HCl splitting across the bonds of amorphous GeSe", "what_changes": "the bond", "about": "These values are gathered from the members' own records, and the series may have further members that aren't given here. A pair of members is compared in the methods that have both. The methods disagree on it if two put it in opposite orders, each by more than any stated margin, and it's otherwise too close to tell if one is within that margin. Signs are counted likewise. A percentage is null where the mean size is within the margin. Agreement between methods doesn't show that they're right.", "quantities": [{"quantity": "the lowest top over the free gas, in eV", "methods_and_checks": ["Plane-wave PAW DFT in VASP 6.6.1, at Γ, in periodic amorphous cells with no surface, which a learned potential quenched or annealed and DFT relaxed. The learned potential PET-MAD searched the bonds, and r²SCAN+rVV10 repeated a few. The other methods are single points at its structures. A molecule H–Y splits across a bond M–X, to give M–Y and X–H. It reacts, with no second one to help it, and energies have no zero-point term. A top is a path's highest saddle, and its barrier counts from the lowest minimum found before it, inside the film. A lowest value is among the few bonds that DFT repeated, and a typical one is a mean over about three near the potential's median. Energies over the free gas include the strain of making room in a cell of fixed volume, which a surface would spare, and which can outweigh the bonds' own energies in a dense film or for a large molecule. At a metal, Y usually ends among several cations, of which M is only one and needn't be the nearest, so a film's different bonds can give much the same products. In a silicate X may have no second Si, so that the reaction there cuts no bridge between two Si. These reactions missed our thin check against measurements: the lowest energies of reaction were about 1.1 eV (530%) too low, the measured ones lay between our lowest and typical ones, and one of three orders was wrong. In small molecules all four functionals put such tops about 0.2 eV (15%) under CCSD(T)'s, so their agreement doesn't bound the error. A typical value is also unsure by about 0.2 eV (11 to 27%), from the choice of bonds. In films with a metal, a harder search moved values by up to 0.4 eV (about half their size), and a large molecule's typical ones by far more."], "members": [{"member": "Ge–Ge", "note": "Of the 6 bonds studied, the molecule splits at another bond first at 1. M and X stay bonded.", "r²SCAN+rVV10": 0.7, "r²SCAN": 0.99, "rev-vdW-DF2": 0.83, "PBE0-D3(BJ)": 0.74}, {"member": "Ge–Se", "note": "Of the 6 bonds studied, the molecule splits at another bond first at 1. M and X stay bonded.", "r²SCAN+rVV10": 0.24, "r²SCAN": 0.52, "rev-vdW-DF2": 0.13, "PBE0-D3(BJ)": 0.3}], "agreement": {"margin": 0.1, "all methods": {"on_each_member's_sign": {"agree": 2, "disagree": 0}, "on_each_pair's_order": {"agree": 1, "disagree": 0}}, "r²SCAN against r²SCAN+rVV10": {"on_each_member's_sign": {"agree": 2, "disagree": 0}, "on_each_pair's_order": {"agree": 1, "disagree": 0}, "mean_difference": 0.285, "mean_absolute_difference_as_percent_of_the_mean_size": 60.6, "mean_absolute_difference_in_changes_between_members_as_percent_of_their_mean_size": 2.2}, "rev-vdW-DF2 against r²SCAN+rVV10": {"on_each_member's_sign": {"agree": 2, "disagree": 0}, "on_each_pair's_order": {"agree": 1, "disagree": 0}, "mean_difference": 0.01, "mean_absolute_difference_as_percent_of_the_mean_size": 25.5, "mean_absolute_difference_in_changes_between_members_as_percent_of_their_mean_size": 52.2}, "PBE0-D3(BJ) against r²SCAN+rVV10": {"on_each_member's_sign": {"agree": 2, "disagree": 0}, "on_each_pair's_order": {"agree": 1, "disagree": 0}, "mean_difference": 0.05, "mean_absolute_difference_as_percent_of_the_mean_size": 10.6, "mean_absolute_difference_in_changes_between_members_as_percent_of_their_mean_size": 4.3}}}, {"quantity": "the barrier at the bond with the lowest top, in eV", "methods_and_checks": ["Plane-wave PAW DFT in VASP 6.6.1, at Γ, in periodic amorphous cells with no surface, which a learned potential quenched or annealed and DFT relaxed. The learned potential PET-MAD searched the bonds, and r²SCAN+rVV10 repeated a few. The other methods are single points at its structures. A molecule H–Y splits across a bond M–X, to give M–Y and X–H. It reacts, with no second one to help it, and energies have no zero-point term. A top is a path's highest saddle, and its barrier counts from the lowest minimum found before it, inside the film. A lowest value is among the few bonds that DFT repeated, and a typical one is a mean over about three near the potential's median. Energies over the free gas include the strain of making room in a cell of fixed volume, which a surface would spare, and which can outweigh the bonds' own energies in a dense film or for a large molecule. At a metal, Y usually ends among several cations, of which M is only one and needn't be the nearest, so a film's different bonds can give much the same products. In a silicate X may have no second Si, so that the reaction there cuts no bridge between two Si. These reactions missed our thin check against measurements: the lowest energies of reaction were about 1.1 eV (530%) too low, the measured ones lay between our lowest and typical ones, and one of three orders was wrong. In small molecules all four functionals put such tops about 0.2 eV (15%) under CCSD(T)'s, so their agreement doesn't bound the error. A typical value is also unsure by about 0.2 eV (11 to 27%), from the choice of bonds. In films with a metal, a harder search moved values by up to 0.4 eV (about half their size), and a large molecule's typical ones by far more."], "members": [{"member": "Ge–Ge", "note": "Of the 6 bonds studied, the molecule splits at another bond first at 1. M and X stay bonded.", "r²SCAN+rVV10": 0.67, "r²SCAN": 0.67, "rev-vdW-DF2": 0.82, "PBE0-D3(BJ)": 0.79}, {"member": "Ge–Se", "note": "Of the 6 bonds studied, the molecule splits at another bond first at 1. M and X stay bonded.", "r²SCAN+rVV10": 0.82, "r²SCAN": 0.82, "rev-vdW-DF2": 0.69, "PBE0-D3(BJ)": 0.91}], "agreement": {"margin": 0.1, "all methods": {"on_each_member's_sign": {"agree": 2, "disagree": 0}, "on_each_pair's_order": {"agree": 0, "disagree": 1}}, "r²SCAN against r²SCAN+rVV10": {"on_each_member's_sign": {"agree": 2, "disagree": 0}, "on_each_pair's_order": {"agree": 1, "disagree": 0}, "mean_difference": 0.0, "mean_absolute_difference_as_percent_of_the_mean_size": 0.0, "mean_absolute_difference_in_changes_between_members_as_percent_of_their_mean_size": 0.0}, "rev-vdW-DF2 against r²SCAN+rVV10": {"on_each_member's_sign": {"agree": 2, "disagree": 0}, "on_each_pair's_order": {"agree": 0, "disagree": 1}, "mean_difference": 0.01, "mean_absolute_difference_as_percent_of_the_mean_size": 18.8, "mean_absolute_difference_in_changes_between_members_as_percent_of_their_mean_size": 186.7}, "PBE0-D3(BJ) against r²SCAN+rVV10": {"on_each_member's_sign": {"agree": 2, "disagree": 0}, "on_each_pair's_order": {"agree": 1, "disagree": 0}, "mean_difference": 0.105, "mean_absolute_difference_as_percent_of_the_mean_size": 14.1, "mean_absolute_difference_in_changes_between_members_as_percent_of_their_mean_size": 20.0}}}, {"quantity": "the lowest energy of reaction, in eV", "methods_and_checks": ["Plane-wave PAW DFT in VASP 6.6.1, at Γ, in periodic amorphous cells with no surface, which a learned potential quenched or annealed and DFT relaxed. The learned potential PET-MAD searched the bonds, and r²SCAN+rVV10 repeated a few. The other methods are single points at its structures. A molecule H–Y splits across a bond M–X, to give M–Y and X–H. It reacts, with no second one to help it, and energies have no zero-point term. A top is a path's highest saddle, and its barrier counts from the lowest minimum found before it, inside the film. A lowest value is among the few bonds that DFT repeated, and a typical one is a mean over about three near the potential's median. Energies over the free gas include the strain of making room in a cell of fixed volume, which a surface would spare, and which can outweigh the bonds' own energies in a dense film or for a large molecule. At a metal, Y usually ends among several cations, of which M is only one and needn't be the nearest, so a film's different bonds can give much the same products. In a silicate X may have no second Si, so that the reaction there cuts no bridge between two Si. These reactions missed our thin check against measurements: the lowest energies of reaction were about 1.1 eV (530%) too low, the measured ones lay between our lowest and typical ones, and one of three orders was wrong. In small molecules all four functionals put such tops about 0.2 eV (15%) under CCSD(T)'s, so their agreement doesn't bound the error. A typical value is also unsure by about 0.2 eV (11 to 27%), from the choice of bonds. In films with a metal, a harder search moved values by up to 0.4 eV (about half their size), and a large molecule's typical ones by far more."], "members": [{"member": "Ge–Ge", "r²SCAN+rVV10": -0.42, "r²SCAN": -0.16, "rev-vdW-DF2": -0.4, "PBE0-D3(BJ)": -0.41}, {"member": "Ge–Se", "r²SCAN+rVV10": -0.15, "r²SCAN": 0.14, "rev-vdW-DF2": -0.05, "PBE0-D3(BJ)": -0.22}], "agreement": {"margin": 0.1, "all methods": {"on_each_member's_sign": {"agree": 1, "disagree": 1}, "on_each_pair's_order": {"agree": 1, "disagree": 0}}, "r²SCAN against r²SCAN+rVV10": {"on_each_member's_sign": {"agree": 1, "disagree": 1}, "on_each_pair's_order": {"agree": 1, "disagree": 0}, "mean_difference": 0.275, "mean_absolute_difference_as_percent_of_the_mean_size": 96.5, "mean_absolute_difference_in_changes_between_members_as_percent_of_their_mean_size": 11.1}, "rev-vdW-DF2 against r²SCAN+rVV10": {"on_each_member's_sign": {"agree": 1, "disagree": 0, "too_close_to_tell": 1}, "on_each_pair's_order": {"agree": 1, "disagree": 0}, "mean_difference": 0.06, "mean_absolute_difference_as_percent_of_the_mean_size": 21.1, "mean_absolute_difference_in_changes_between_members_as_percent_of_their_mean_size": 29.6}, "PBE0-D3(BJ) against r²SCAN+rVV10": {"on_each_member's_sign": {"agree": 2, "disagree": 0}, "on_each_pair's_order": {"agree": 1, "disagree": 0}, "mean_difference": -0.03, "mean_absolute_difference_as_percent_of_the_mean_size": 14.0, "mean_absolute_difference_in_changes_between_members_as_percent_of_their_mean_size": 29.6}}}, {"quantity": "a typical top over the free gas, in eV", "methods_and_checks": ["Plane-wave PAW DFT in VASP 6.6.1, at Γ, in periodic amorphous cells with no surface, which a learned potential quenched or annealed and DFT relaxed. The learned potential PET-MAD searched the bonds, and r²SCAN+rVV10 repeated a few. The other methods are single points at its structures. A molecule H–Y splits across a bond M–X, to give M–Y and X–H. It reacts, with no second one to help it, and energies have no zero-point term. A top is a path's highest saddle, and its barrier counts from the lowest minimum found before it, inside the film. A lowest value is among the few bonds that DFT repeated, and a typical one is a mean over about three near the potential's median. Energies over the free gas include the strain of making room in a cell of fixed volume, which a surface would spare, and which can outweigh the bonds' own energies in a dense film or for a large molecule. At a metal, Y usually ends among several cations, of which M is only one and needn't be the nearest, so a film's different bonds can give much the same products. In a silicate X may have no second Si, so that the reaction there cuts no bridge between two Si. These reactions missed our thin check against measurements: the lowest energies of reaction were about 1.1 eV (530%) too low, the measured ones lay between our lowest and typical ones, and one of three orders was wrong. In small molecules all four functionals put such tops about 0.2 eV (15%) under CCSD(T)'s, so their agreement doesn't bound the error. A typical value is also unsure by about 0.2 eV (11 to 27%), from the choice of bonds. In films with a metal, a harder search moved values by up to 0.4 eV (about half their size), and a large molecule's typical ones by far more."], "members": [{"member": "Ge–Ge", "note": "It's over 3 bonds. The potential found a path of this reaction's own at only 5 of 24 random bonds. A doubt at one of them: The path's stretches weren't all joined by saddles' own descents, so it may have a further hump.", "r²SCAN+rVV10": 1.71, "r²SCAN": 2.0, "rev-vdW-DF2": 1.5, "PBE0-D3(BJ)": 1.77}, {"member": "Ge–Se", "note": "It's over 3 bonds. The potential found a path of this reaction's own at only 6 of 24 random bonds. M and X stay bonded at 2 of them. A doubt at one of them: The path's stretches weren't all joined by saddles' own descents, so it may have a further hump.", "r²SCAN+rVV10": 1.01, "r²SCAN": 1.31, "rev-vdW-DF2": 0.84, "PBE0-D3(BJ)": 1.06}], "agreement": {"margin": 0.1, "all methods": {"on_each_member's_sign": {"agree": 2, "disagree": 0}, "on_each_pair's_order": {"agree": 1, "disagree": 0}}, "r²SCAN against r²SCAN+rVV10": {"on_each_member's_sign": {"agree": 2, "disagree": 0}, "on_each_pair's_order": {"agree": 1, "disagree": 0}, "mean_difference": 0.295, "mean_absolute_difference_as_percent_of_the_mean_size": 21.7, "mean_absolute_difference_in_changes_between_members_as_percent_of_their_mean_size": 1.4}, "rev-vdW-DF2 against r²SCAN+rVV10": {"on_each_member's_sign": {"agree": 2, "disagree": 0}, "on_each_pair's_order": {"agree": 1, "disagree": 0}, "mean_difference": -0.19, "mean_absolute_difference_as_percent_of_the_mean_size": 14.0, "mean_absolute_difference_in_changes_between_members_as_percent_of_their_mean_size": 5.7}, "PBE0-D3(BJ) against r²SCAN+rVV10": {"on_each_member's_sign": {"agree": 2, "disagree": 0}, "on_each_pair's_order": {"agree": 1, "disagree": 0}, "mean_difference": 0.055, "mean_absolute_difference_as_percent_of_the_mean_size": 4.0, "mean_absolute_difference_in_changes_between_members_as_percent_of_their_mean_size": 1.4}}}, {"quantity": "a typical barrier, in eV", "methods_and_checks": ["Plane-wave PAW DFT in VASP 6.6.1, at Γ, in periodic amorphous cells with no surface, which a learned potential quenched or annealed and DFT relaxed. The learned potential PET-MAD searched the bonds, and r²SCAN+rVV10 repeated a few. The other methods are single points at its structures. A molecule H–Y splits across a bond M–X, to give M–Y and X–H. It reacts, with no second one to help it, and energies have no zero-point term. A top is a path's highest saddle, and its barrier counts from the lowest minimum found before it, inside the film. A lowest value is among the few bonds that DFT repeated, and a typical one is a mean over about three near the potential's median. Energies over the free gas include the strain of making room in a cell of fixed volume, which a surface would spare, and which can outweigh the bonds' own energies in a dense film or for a large molecule. At a metal, Y usually ends among several cations, of which M is only one and needn't be the nearest, so a film's different bonds can give much the same products. In a silicate X may have no second Si, so that the reaction there cuts no bridge between two Si. These reactions missed our thin check against measurements: the lowest energies of reaction were about 1.1 eV (530%) too low, the measured ones lay between our lowest and typical ones, and one of three orders was wrong. In small molecules all four functionals put such tops about 0.2 eV (15%) under CCSD(T)'s, so their agreement doesn't bound the error. A typical value is also unsure by about 0.2 eV (11 to 27%), from the choice of bonds. In films with a metal, a harder search moved values by up to 0.4 eV (about half their size), and a large molecule's typical ones by far more."], "members": [{"member": "Ge–Ge", "note": "It's over 3 bonds. The potential found a path of this reaction's own at only 5 of 24 random bonds. A doubt at one of them: The path's stretches weren't all joined by saddles' own descents, so it may have a further hump.", "r²SCAN+rVV10": 1.47, "r²SCAN": 1.48, "rev-vdW-DF2": 1.24, "PBE0-D3(BJ)": 1.59}, {"member": "Ge–Se", "note": "It's over 3 bonds. The potential found a path of this reaction's own at only 6 of 24 random bonds. M and X stay bonded at 2 of them. A doubt at one of them: The path's stretches weren't all joined by saddles' own descents, so it may have a further hump.", "r²SCAN+rVV10": 0.86, "r²SCAN": 0.87, "rev-vdW-DF2": 0.68, "PBE0-D3(BJ)": 1.0}], "agreement": {"margin": 0.1, "all methods": {"on_each_member's_sign": {"agree": 2, "disagree": 0}, "on_each_pair's_order": {"agree": 1, "disagree": 0}}, "r²SCAN against r²SCAN+rVV10": {"on_each_member's_sign": {"agree": 2, "disagree": 0}, "on_each_pair's_order": {"agree": 1, "disagree": 0}, "mean_difference": 0.01, "mean_absolute_difference_as_percent_of_the_mean_size": 0.9, "mean_absolute_difference_in_changes_between_members_as_percent_of_their_mean_size": 0.0}, "rev-vdW-DF2 against r²SCAN+rVV10": {"on_each_member's_sign": {"agree": 2, "disagree": 0}, "on_each_pair's_order": {"agree": 1, "disagree": 0}, "mean_difference": -0.205, "mean_absolute_difference_as_percent_of_the_mean_size": 17.6, "mean_absolute_difference_in_changes_between_members_as_percent_of_their_mean_size": 8.2}, "PBE0-D3(BJ) against r²SCAN+rVV10": {"on_each_member's_sign": {"agree": 2, "disagree": 0}, "on_each_pair's_order": {"agree": 1, "disagree": 0}, "mean_difference": 0.13, "mean_absolute_difference_as_percent_of_the_mean_size": 11.2, "mean_absolute_difference_in_changes_between_members_as_percent_of_their_mean_size": 3.3}}}, {"quantity": "a typical energy of reaction, in eV", "methods_and_checks": ["Plane-wave PAW DFT in VASP 6.6.1, at Γ, in periodic amorphous cells with no surface, which a learned potential quenched or annealed and DFT relaxed. The learned potential PET-MAD searched the bonds, and r²SCAN+rVV10 repeated a few. The other methods are single points at its structures. A molecule H–Y splits across a bond M–X, to give M–Y and X–H. It reacts, with no second one to help it, and energies have no zero-point term. A top is a path's highest saddle, and its barrier counts from the lowest minimum found before it, inside the film. A lowest value is among the few bonds that DFT repeated, and a typical one is a mean over about three near the potential's median. Energies over the free gas include the strain of making room in a cell of fixed volume, which a surface would spare, and which can outweigh the bonds' own energies in a dense film or for a large molecule. At a metal, Y usually ends among several cations, of which M is only one and needn't be the nearest, so a film's different bonds can give much the same products. In a silicate X may have no second Si, so that the reaction there cuts no bridge between two Si. These reactions missed our thin check against measurements: the lowest energies of reaction were about 1.1 eV (530%) too low, the measured ones lay between our lowest and typical ones, and one of three orders was wrong. In small molecules all four functionals put such tops about 0.2 eV (15%) under CCSD(T)'s, so their agreement doesn't bound the error. A typical value is also unsure by about 0.2 eV (11 to 27%), from the choice of bonds. In films with a metal, a harder search moved values by up to 0.4 eV (about half their size), and a large molecule's typical ones by far more."], "members": [{"member": "Ge–Ge", "note": "It's over 3 bonds. The potential found a path of this reaction's own at only 5 of 24 random bonds.", "r²SCAN+rVV10": 0.91, "r²SCAN": 1.19, "rev-vdW-DF2": 0.94, "PBE0-D3(BJ)": 0.86}, {"member": "Ge–Se", "note": "It's over 3 bonds. The potential found a path of this reaction's own at only 6 of 24 random bonds. M and X stay bonded at 2 of them.", "r²SCAN+rVV10": 0.82, "r²SCAN": 1.12, "rev-vdW-DF2": 0.71, "PBE0-D3(BJ)": 0.82}], "agreement": {"margin": 0.1, "all methods": {"on_each_member's_sign": {"agree": 2, "disagree": 0}, "on_each_pair's_order": {"agree": 0, "disagree": 0, "too_close_to_tell": 1}}, "r²SCAN against r²SCAN+rVV10": {"on_each_member's_sign": {"agree": 2, "disagree": 0}, "on_each_pair's_order": {"agree": 0, "disagree": 0, "too_close_to_tell": 1}, "mean_difference": 0.29, "mean_absolute_difference_as_percent_of_the_mean_size": 33.5, "mean_absolute_difference_in_changes_between_members_as_percent_of_their_mean_size": null}, "rev-vdW-DF2 against r²SCAN+rVV10": {"on_each_member's_sign": {"agree": 2, "disagree": 0}, "on_each_pair's_order": {"agree": 0, "disagree": 0, "too_close_to_tell": 1}, "mean_difference": -0.04, "mean_absolute_difference_as_percent_of_the_mean_size": 8.1, "mean_absolute_difference_in_changes_between_members_as_percent_of_their_mean_size": null}, "PBE0-D3(BJ) against r²SCAN+rVV10": {"on_each_member's_sign": {"agree": 2, "disagree": 0}, "on_each_pair's_order": {"agree": 0, "disagree": 0, "too_close_to_tell": 1}, "mean_difference": -0.025, "mean_absolute_difference_as_percent_of_the_mean_size": 2.9, "mean_absolute_difference_in_changes_between_members_as_percent_of_their_mean_size": null}}}]}